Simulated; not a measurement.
{"formula": "BaAuTeF", "space_group": "P4/nmm", "property": "electronic permittivity and Born charges", "method": {"name": "HSE06 perturbation theory, with the ions held, on the structure from r²SCAN+rVV10", "program": "dft", "known_error": "In our tests of HSE06 on 19 crystals without moments, the electronic permittivity was typically 2% from the measured one, and at worst 35% too low."}, "notes": ["The indices and the reflectance, at normal incidence, hold well below the gap and above the vibrations, and the polarisability is by Clausius and Mossotti's relation. A single permittivity is a mean over directions, and the single index and the reflectance follow from the mean electronic permittivity. The principal indices are listed lowest first, and the birefringence is their spread.", "Tensors have x along a and y in the plane of a and b, and a Born tensor is that of the atom at its site's listed position, with a row for each direction of the field.", "The values leave out spin–orbit coupling.", "The remaining notes are on the crystal's structure and ground state.", "Without spin–orbit coupling, a narrow gap in r²SCAN+rVV10 of a compound of Sb, Te, Hg or Tl can be too wide as well as too narrow."], "caution": "Some of these results are doubtful; see the notes after them.", "values": {"electronic_permittivity": 6.9, "refractive_index": 2.63, "principal_refractive_indices": [2.231, 2.804, 2.804], "birefringence": 0.573, "reflectance_below_the_gap": 0.201, "electronic_polarisability_Å3_per_formula_unit": 15.1, "electronic_permittivity_tensor": [[7.86, 0, 0], [0, 7.86, 0], [0, 0, 4.98]], "born_charges_e": [{"site": "Ba", "mean": 3.15, "tensor": [[2.93, 0, 0], [0, 2.93, 0], [0, 0, 3.6]]}, {"site": "Au", "mean": 1.3, "tensor": [[1.68, 0, 0], [0, 1.68, 0], [0, 0, 0.55]]}, {"site": "Te", "mean": -2.46, "tensor": [[-2.94, 0, 0], [0, -2.94, 0], [0, 0, -1.51]]}, {"site": "F", "mean": -1.99, "tensor": [[-1.67, 0, 0], [0, -1.67, 0], [0, 0, -2.65]]}]}, "structure": {"origin_choice": 2, "cell": {"a": 4.563, "c": 9.161}, "sites": [["Ba", "2c", 0.25, 0.25, 0.3486], ["Au", "2a", 0.75, 0.25, 0], ["Te", "2c", 0.25, 0.25, 0.8128], ["F", "2b", 0.75, 0.25, 0.5]], "relaxed_in": "r²SCAN+rVV10", "starting_structure": "a calculated one from the Alexandria database"}, "ground_state": {"method": "r²SCAN+rVV10", "program": "dft", "energy_above_hull_meV_per_atom": 56, "magnetic_order": "none"}, "notes_on_the_results": {"notes": ["Where the gap without exact exchange is narrow or closed, as it is here, HSE06's electronic permittivity can be far off.", "The structure's stability wasn't tested in HSE06. In r²SCAN+rVV10 a vibration at Γ is imaginary, at 37i cm⁻¹."]}, "run_times": {"this_property": ["HSE06 single point (8 atoms, 75 k-points): 22 s on 16 vCPUs (Intel Xeon).", "HSE06 DFPT permittivity and Born charges with their ground state (8 atoms, 75 k-points, 600-point k-mesh for the field's response in a reduced basis, 864-point k-mesh for the sum of the electric susceptibility, 18-point k-mesh for the exact exchange in that response): 10 min on 32 vCPUs (Intel Xeon).", "Together these used 5.6 vCPU-hours."]}}